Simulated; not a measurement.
{"title": "Ligand swap with a co-reactant, on α-cristobalite SiO₂(101) with 4.9 single silanols per nm²: first WCl₅ binds at O–H and loses Cl as HCl; and in this step Si₂H₆ swaps H for the grafted group's Cl", "sort": "ligand swap with a co-reactant", "process": "Steps of this sort occur in a co-reactant's half-cycle of atomic layer deposition. These molecules and this surface are one of many combinations that were calculated for comparison, and need not be a working process.", "equation": "O–WCl₄* + Si₂H₆ → O–WHCl₃* + SiH₂(SiH₃)Cl", "notation": "A star marks what is bound to the surface. The atoms before a grafted atom count the surface's hydrogens that its ligands have taken, and it may be bonded to more. SiH₃ is silyl.", "surface": "α-cristobalite SiO₂(101) with 4.9 single silanols per nm², carrying the product of O–H* + WCl₅ → O–WCl₄* + HCl. As first prepared, its W atom was bonded to one O and one OH of the face's own", "molecules": ["WCl₅, tungsten pentachloride", "Si₂H₆, disilane"], "series": [{"series": "on α-cristobalite SiO₂(101) with 4.9 single silanols per nm²: first MCl₅ binds at O–H and loses Cl as HCl; and in this step Si₂H₆ swaps H for the grafted group's Cl", "what_changes": "the central atom M", "here": "W"}, {"series": "on α-cristobalite SiO₂(101) with 4.9 single silanols per nm²: first WCl₅ binds at O–H and loses Cl as HCl; and in this step a molecule swaps H for the grafted group's Cl", "what_changes": "the molecule", "here": "Si₂H₆"}], "method": {"slab": "The slab was cut from the bulk crystal, with two sheets of tetrahedra. Its lowest layers are held at the bulk's places, and their cut bonds are capped with H. Its top was annealed with the learned potential PET-MAD-S 1.6, and r²SCAN+rVV10 then chose among several forms. The cell has r²SCAN+rVV10's own lattice constants. For this record DFT relaxed all but the 40 held atoms of the slab's 116 (WSi₃₂H₁₅O₆₄Cl₄), in a periodic cell of 12.86 by 12.86 Å at 99° (1.63 nm²) that is 27.5 Å high.", "dft": "Plane-wave PAW DFT in our DFT code, with a cutoff of 540 eV (around which the plane waves fade out), the Γ point alone, Gaussian smearing of 0.01 eV and a dipole correction. Each gas is one molecule in a box, at the same cutoff. Structures were converged on r²SCAN+rVV10's own forces, to 0.03 eV/Å unless a doubt says otherwise, by our optimiser, in which a learned potential only chooses the next point. Each energy is then a single point with a search for lower electronic states, magnetic ones included. The values in HSE06-D3(BJ), rev-vdW-DF2 and RPBE are such single points on r²SCAN+rVV10's structures, and not those methods' own minima or saddles. RPBE has no dispersion term, so can put a state that dispersion binds, as it does a large adsorbed molecule, far too high.", "search": "Paths were searched with the potential PET-MAD (PET-MAD-S 1.6, learned from r²SCAN without spin), with D3(BJ) added. From 4 choices of reacting atoms it relaxed 224 poses with the bonds half made, tried to climb from 37 of them to saddles, and drove the bonds from 20 other starts, and found 21 paths, repeats included. A second learned potential made 189 further searches for saddles and relaxed 200 poses of the adsorbed gas. The path that is given began as the second potential's proposal. 8 of the lowest paths were then tried in DFT. The record gives one that runs downhill from the gas if there is one, and otherwise the lowest, preferring those without side reactions. Each saddle has a negative curvature in DFT, and was followed down on both sides. A lower path, or another reaction altogether, may exist. Any barrier between the gas and the path's start wasn't searched for in DFT.", "clusters": "A value “on a cluster” is the slab's in HSE06-D3(BJ), plus the named method's less HSE06-D3(BJ)'s on H11Cl4O2Si3W, which is cut from each structure around the reacting atoms, with H on its 4 cut bonds. A gas is its own cluster. Those runs are our DFT code's, all-electron and scalar-relativistic, with the functionals in x2c-TZVPPall with added diffuse functions, and with no counterpoise correction. Whatever the cluster leaves out, such as most of a molecule's binding by dispersion, stays the hybrid's. As a test of the cut, the change from r²SCAN+rVV10 to HSE06-D3(BJ) in the barrier differs by 0.02 eV between cluster and slab, or 2% of that value.", "zero_point_terms": "They are harmonic, from the vibrations of 16 atoms at and around the reacting bonds, with all the others held. Each is for r²SCAN+rVV10's own states, and needn't suit a method whose value is between others.", "warnings": "The optimiser's points go through the program's interface for dynamics, which can warn of a trajectory's energy whenever the search jumps to an unrelated structure. A real change of electronic state at a given structure shows against its single point, and is then listed as a doubt."}, "known_errors": ["This sort of step hasn't been checked against measurements. Where 17 of our saddles' energies from the gas were set against experiments, mostly for small molecules on silicon and metals, r²SCAN+rVV10 was off by 0.38 eV on average (70% of their mean size), and too low in 16. On the same structures the error was 0.30 eV (55%) in rev-vdW-DF2, 0.28 eV (51%) in RPBE.", "In 97 random steps of this kind, searched with one potential, a second search with twice the tries found a path more than 0.1 eV lower, or one with no barrier, in 16, where barriers averaged 0.9 eV. Three slower ones hadn't ended, and neither search can find a mechanism that wasn't among its routes.", "On our structures, mostly of non-metals, VASP's single points repeated 133 of r²SCAN+rVV10's barriers to 0.008 eV on average (1% of their mean size), and 159 reaction energies to 0.012 eV (1%). A finer k-mesh moved such values by under 0.01 eV on average (under 1%), and by 0.17 eV at most.", "Energies are electronic ones, extrapolated to no smearing, with no zero-point, thermal or entropy terms and no spin–orbit coupling. They hold for this slab and coverage, and the slab's size wasn't varied for this case."], "reacting_bonds": {"site_and_mechanism": "through a ring of four atoms", "bonds_to_form": ["W112–H118", "Si117–Cl114"], "bonds_to_break": ["H118–Si117"], "bonds_free_to_break_or_stay": ["W112–Cl114"]}, "outcome": "One saddle was found on the path.", "values": [{"quantity": "barrier", "definition": "The energy of the saddle less that of the adsorbed complex. The path itself starts 0.25 eV above the latter, and no barrier between those two was calculated.", "eV": {"r²SCAN+rVV10": 0.93, "HSE06-D3(BJ)": 0.82, "rev-vdW-DF2": 0.9, "RPBE": 0.58, "ωB97M-V on a cluster": 0.96}, "agreement": "The slab's 3 methods with dispersion span 0.11 eV, or 12% of r²SCAN+rVV10's value.", "zero_point_term_to_add_eV": {"r²SCAN+rVV10": -0.02}}, {"quantity": "saddle's energy from the gas", "definition": "The energy of the saddle less that of the reactants apart. It's negative where the saddle lies below the gas's level.", "eV": {"r²SCAN+rVV10": 0.57, "HSE06-D3(BJ)": 0.36, "rev-vdW-DF2": 0.56, "RPBE": 0.81, "ωB97M-V on a cluster": 0.52}, "agreement": "The slab's 3 methods with dispersion agree on the sign, and span 0.21 eV, or 37% of r²SCAN+rVV10's value. RPBE, without dispersion, has the same sign as r²SCAN+rVV10.", "zero_point_term_to_add_eV": {"r²SCAN+rVV10": 0.01}}, {"quantity": "reverse barrier", "definition": "The energy of the saddle less that of the path's end.", "eV": {"r²SCAN+rVV10": 0.72, "HSE06-D3(BJ)": 0.77, "rev-vdW-DF2": 0.66, "RPBE": 0.46, "ωB97M-V on a cluster": 0.9}, "agreement": "The slab's 3 methods with dispersion span 0.11 eV, or 15% of r²SCAN+rVV10's value.", "zero_point_term_to_add_eV": {"r²SCAN+rVV10": -0.04}}, {"quantity": "largest rise", "definition": "Each method's own largest rise from one state to a later one, between the reactants and the products, among the states that it calculated. In r²SCAN+rVV10 it's from the adsorbed complex to the saddle.", "eV": {"r²SCAN+rVV10": 0.93, "HSE06-D3(BJ)": 0.82, "rev-vdW-DF2": 0.9, "RPBE": 0.81, "ωB97M-V on a cluster": 0.96}, "agreement": "The slab's 3 methods with dispersion span 0.11 eV, or 12% of r²SCAN+rVV10's value.", "zero_point_term_to_add_eV": {"r²SCAN+rVV10": -0.02}}, {"quantity": "adsorption energy", "definition": "The energy of the adsorbed complex less that of the reactants apart. It's negative where the gas binds, before it reacts. Only places near the reacting sites were searched.", "eV": {"r²SCAN+rVV10": -0.36, "HSE06-D3(BJ)": -0.46, "rev-vdW-DF2": -0.33, "RPBE": 0.23, "ωB97M-V on a cluster": -0.44}, "agreement": "The slab's 3 methods with dispersion agree on the sign, and span 0.13 eV, or 36% of r²SCAN+rVV10's value. RPBE, without dispersion, has the opposite sign to r²SCAN+rVV10.", "zero_point_term_to_add_eV": {"r²SCAN+rVV10": 0.03}}, {"quantity": "reaction energy", "definition": "The energy of the products apart less that of the reactants apart. It's negative where the step releases energy. The surface after was relaxed from this path's end, and may not be in its lowest form.", "eV": {"r²SCAN+rVV10": 0.43, "HSE06-D3(BJ)": 0.22, "rev-vdW-DF2": 0.4, "RPBE": -0.16, "ωB97M-V on a cluster": 0.23}, "agreement": "The slab's 3 methods with dispersion agree on the sign, and span 0.21 eV, or 49% of r²SCAN+rVV10's value. RPBE, without dispersion, has the opposite sign to r²SCAN+rVV10.", "zero_point_term_to_add_eV": {"r²SCAN+rVV10": -0.01}}, {"quantity": "reaction energy to the lowest product found", "definition": "The same equation's energy, to the lowest product of a separate search over sites and conformers, which a learned potential proposed and DFT relaxed. No path to that product was calculated. This case's series take this value. Its route or site, before it relaxed: through a ring of four atoms. In it W112 is bonded to H118, O98, Cl116, Cl114, Cl115 and O104; H118 is bonded to W112. It's the lower of the two in r²SCAN+rVV10, but in HSE06-D3(BJ) and RPBE the product of the plain reaction energy lies lower.", "eV": {"r²SCAN+rVV10": 0.35, "HSE06-D3(BJ)": 0.28, "rev-vdW-DF2": 0.36, "RPBE": 0.17}, "agreement": "The slab's 3 methods with dispersion agree on the sign, and span 0.08 eV, or 23% of r²SCAN+rVV10's value. RPBE, without dispersion, has the same sign as r²SCAN+rVV10."}, {"quantity": "reaction energy before anything leaves", "definition": "The energy of the path's end less that of the reactants apart.", "eV": {"r²SCAN+rVV10": -0.15, "HSE06-D3(BJ)": -0.41, "rev-vdW-DF2": -0.1, "RPBE": 0.36, "ωB97M-V on a cluster": -0.38}, "agreement": "The slab's 3 methods with dispersion agree on the sign, and span 0.31 eV, or 207% of r²SCAN+rVV10's value. RPBE, without dispersion, has the opposite sign to r²SCAN+rVV10.", "zero_point_term_to_add_eV": {"r²SCAN+rVV10": 0.05}}, {"quantity": "desorption energy of what leaves", "definition": "The energy of the products apart less that of the path's end. It includes the surface's relaxation afterwards, and no barrier to it was searched for.", "eV": {"r²SCAN+rVV10": 0.57, "HSE06-D3(BJ)": 0.63, "rev-vdW-DF2": 0.5, "RPBE": -0.52, "ωB97M-V on a cluster": 0.61}, "agreement": "The slab's 3 methods with dispersion agree on the sign, and span 0.13 eV, or 23% of r²SCAN+rVV10's value. RPBE, without dispersion, has the opposite sign to r²SCAN+rVV10.", "zero_point_term_to_add_eV": {"r²SCAN+rVV10": -0.06}}], "rate_constants": {"about": "log₁₀ of rates in s⁻¹ over one saddle at one site, by harmonic transition-state theory. Each takes its method's energies, and r²SCAN+rVV10's quantum vibrations of the atoms that the zero-point terms cover, with those under 50 cm⁻¹ raised to that. The spread is that of the methods with dispersion. It isn't the whole error, since tunnelling, other paths, anharmonic motion and the other atoms' entropy are left out. None is given where a barrier is too low for the theory, or from a molecule that the method binds by under 3kT. They haven't been checked against measurements, and aren't rates of growth or etching.", "tables": [{"of": "From the gas over the saddle. It's for a free site and an ideal gas at 1 Torr, and holds while adsorbed molecules mostly desorb again. None is given where they would mostly fill the site.", "rates": [{"celsius": 100, "log10_per_second": {"r²SCAN+rVV10": -6.0, "HSE06-D3(BJ)": -3.1, "rev-vdW-DF2": -5.8, "RPBE": -9.2, "ωB97M-V on a cluster": -5.3}, "spread_in_decades": 2.9}, {"celsius": 200, "log10_per_second": {"r²SCAN+rVV10": -4.2, "HSE06-D3(BJ)": -1.9, "rev-vdW-DF2": -4.0, "RPBE": -6.7, "ωB97M-V on a cluster": -3.6}, "spread_in_decades": 2.3}, {"celsius": 300, "log10_per_second": {"r²SCAN+rVV10": -2.9, "HSE06-D3(BJ)": -1.1, "rev-vdW-DF2": -2.8, "RPBE": -5.0, "ωB97M-V on a cluster": -2.5}, "spread_in_decades": 1.8}, {"celsius": 400, "log10_per_second": {"r²SCAN+rVV10": -2.1, "HSE06-D3(BJ)": -0.5, "rev-vdW-DF2": -2.0, "RPBE": -3.9, "ωB97M-V on a cluster": -1.7}, "spread_in_decades": 1.6}]}, {"of": "From the adsorbed complex over the saddle. The molecule can desorb instead, so this doesn't rank gases by how readily they react.", "rates": [{"celsius": 100, "log10_per_second": {"r²SCAN+rVV10": 0.3, "HSE06-D3(BJ)": 1.8, "rev-vdW-DF2": 0.8, "RPBE": null, "ωB97M-V on a cluster": -0.1}, "spread_in_decades": 1.9}, {"celsius": 200, "log10_per_second": {"r²SCAN+rVV10": 2.9, "HSE06-D3(BJ)": 4.1, "rev-vdW-DF2": 3.3, "RPBE": null, "ωB97M-V on a cluster": 2.6}, "spread_in_decades": 1.5}, {"celsius": 300, "log10_per_second": {"r²SCAN+rVV10": 4.7, "HSE06-D3(BJ)": 5.6, "rev-vdW-DF2": 5.0, "RPBE": null, "ωB97M-V on a cluster": 4.4}, "spread_in_decades": 1.2}, {"celsius": 400, "log10_per_second": {"r²SCAN+rVV10": 5.9, "HSE06-D3(BJ)": 6.7, "rev-vdW-DF2": 6.1, "RPBE": null, "ωB97M-V on a cluster": 5.6}, "spread_in_decades": 1.1}]}, {"of": "Backwards from the path's end over the saddle. The molecule can desorb instead, so this doesn't rank gases by how readily they react.", "rates": [{"celsius": 100, "log10_per_second": {"r²SCAN+rVV10": 3.5, "HSE06-D3(BJ)": 2.8, "rev-vdW-DF2": 4.3, "RPBE": null, "ωB97M-V on a cluster": 1.1}, "spread_in_decades": 3.2}, {"celsius": 200, "log10_per_second": {"r²SCAN+rVV10": 5.5, "HSE06-D3(BJ)": 4.9, "rev-vdW-DF2": 6.1, "RPBE": null, "ωB97M-V on a cluster": 3.6}, "spread_in_decades": 2.5}, {"celsius": 300, "log10_per_second": {"r²SCAN+rVV10": 6.8, "HSE06-D3(BJ)": 6.4, "rev-vdW-DF2": 7.3, "RPBE": null, "ωB97M-V on a cluster": 5.2}, "spread_in_decades": 2.1}, {"celsius": 400, "log10_per_second": {"r²SCAN+rVV10": 7.7, "HSE06-D3(BJ)": 7.3, "rev-vdW-DF2": 8.2, "RPBE": null, "ωB97M-V on a cluster": 6.4}, "spread_in_decades": 1.8}]}]}, "notes": ["The search met a form of the surface 0.11 eV below the one that it began from, and energies count from the lower. A state that doesn't share that form may be too high by about as much.", "HSE06-D3(BJ)'s values, and those on a cluster that build on them, are less sure, since the program warned of the saddle (dispersion reference change)."], "states": {"about": "All of these are r²SCAN+rVV10's, unless a key names another method. An atom's number is its place in the cell, and a bonded neighbour is any atom within about 1.3 times the sum of the covalent radii, which at a saddle can be a mere contact. Energies count from the surface before the step, with any arriving gas far away. An imaginary wavenumber is from DFT's curvature along a direction that the optimiser's model gave, so its size is a lower limit. Stiff vibrations are the harmonic ones above 1300 cm⁻¹, of the atoms around the reacting bonds alone. Bader's charges are left out where their basins were doubtful, and on a slab with covalent bonds between like atoms, where their signs can mislead. Löwdin's are on another scale, and are too positive by the electrons that their orbitals miss, as their mean shows. Atoms' moments are Hirshfeld's. A slab's gap and edges are those of the whole thin slab at its k-points, surface states and underside included, so they aren't the material's own. Where a molecule has no bound empty level, its LUMO is a state of its box. The dipole is the whole cell's, and is positive where its positive end is on top.", "in_order": [{"state": "the surface before the step", "is": "a minimum", "lengths_Å": {"W112–Cl114": 2.39}, "stiff_vibrations_per_cm": [3481], "bonded_neighbours_Å": {"W112": "O98 1.86, O104 2.30, Cl113 2.25, Cl116 2.28, Cl115 2.34, Cl114 2.39", "Cl114": "W112 2.39"}, "bader_charges_e": {"W112": 2.48, "Cl114": -0.57}, "loewdin_charges_e": {"W112": 1.41, "Cl114": -0.33, "mean of all atoms": 0.07}, "moments_muB": {"cell": 1.0, "W112": 0.76}, "gap_eV": {"r²SCAN+rVV10": 1.08, "HSE06-D3(BJ)": 2.16}, "band_edges_from_the_vacuum_eV": {"r²SCAN+rVV10": {"highest_filled": -6.25, "lowest_empty": -5.16}, "HSE06-D3(BJ)": {"highest_filled": -7.02, "lowest_empty": -4.86}}, "dipole_e_Å": -0.46}, {"state": "the arriving gas", "is": "a molecule of Si₂H₆", "lengths_Å": {"H118–Si117": 1.48}, "stiff_vibrations_per_cm": [2208, 2215, 2216, 2217, 2226, 2226], "bonded_neighbours_Å": {"Si117": "H118 1.48, H120 1.48, H119 1.48, Si121 2.33", "H118": "Si117 1.48"}, "loewdin_charges_e": {"Si117": 0.4, "H118": -0.07, "mean of all atoms": 0.05}, "homo_lumo_gap_eV": {"r²SCAN+rVV10": 7.19, "HSE06-D3(BJ)": 7.47}}, {"state": "the adsorbed complex", "is": "a minimum off the path, the lowest that was found with the gas whole, which may lie at another site", "energy_eV": -0.36, "lengths_Å": {"H118–Si117": 1.49, "H118–H111": 1.95, "Si117–H111": 2.95}, "stiff_vibrations_per_cm": [2174, 2213, 2219, 2224, 2228, 2236, 3460], "bonded_neighbours_Å": {"H111": "O107 0.96", "Si117": "H120 1.48, H119 1.48, H118 1.49, Si121 2.34", "H118": "Si117 1.49"}, "loewdin_charges_e": {"H111": 0.42, "Si117": 0.4, "H118": -0.11, "mean of all atoms": 0.06}, "moments_muB": {"cell": 1.0, "W112": 0.76}, "gap_eV": {"r²SCAN+rVV10": 1.09, "HSE06-D3(BJ)": 2.16}, "dipole_e_Å": -0.34}, {"state": "the path's start", "is": "a minimum", "energy_eV": -0.11, "lengths_Å": {"W112–H118": 2.09, "Si117–Cl114": 3.39, "H118–Si117": 1.52, "W112–Cl114": 2.31}, "other_bonds_since_the_reactants": "O104–W112 parted"}, {"state": "the saddle", "is": "a saddle", "energy_eV": 0.57, "lengths_Å": {"W112–H118": 1.81, "Si117–Cl114": 2.43, "H118–Si117": 1.69, "W112–Cl114": 2.5}, "angles_deg": {"Si117–H118–W112": 132, "Cl114–W112–H118": 70, "H118–Si117–Cl114": 74, "W112–Cl114–Si117": 81}, "imaginary_wavenumber_per_cm": 203, "stiff_vibrations_per_cm": [1829, 2146, 2202, 2209, 2235, 2248, 3797], "bonded_neighbours_Å": {"W112": "H118 1.81, O98 1.82, Cl115 2.28, Cl116 2.32, Cl113 2.32, Cl114 2.50", "Cl114": "Si117 2.43, W112 2.50", "Si117": "H120 1.48, H119 1.50, H118 1.69, Si121 2.34, Cl114 2.43", "H118": "Si117 1.69, W112 1.81"}, "loewdin_charges_e": {"W112": 1.35, "Cl114": -0.26, "Si117": 0.57, "H118": -0.18, "mean of all atoms": 0.07}, "moments_muB": {"cell": 1.0, "W112": 0.75}, "gap_eV": {"r²SCAN+rVV10": 1.25, "HSE06-D3(BJ)": 2.33}, "dipole_e_Å": -0.01, "other_bonds_since_the_reactants": "O104–W112 parted"}, {"state": "the path's end", "is": "a minimum", "energy_eV": -0.15, "lengths_Å": {"W112–H118": 1.69, "Si117–Cl114": 2.12, "H118–Si117": 2.98, "W112–Cl114": 2.81}, "stiff_vibrations_per_cm": [2049, 2218, 2229, 2235, 2244, 2256, 3754], "bonded_neighbours_Å": {"W112": "H118 1.69, O98 1.84, Cl115 2.27, Cl116 2.31, Cl113 2.31, Cl114 2.81", "Cl114": "Si117 2.12, W112 2.81", "Si117": "H120 1.48, H119 1.48, Cl114 2.12, Si121 2.35", "H118": "W112 1.69"}, "loewdin_charges_e": {"W112": 1.29, "Cl114": -0.18, "Si117": 0.6, "H118": -0.15, "mean of all atoms": 0.07}, "moments_muB": {"cell": 1.0, "W112": 0.76}, "gap_eV": {"r²SCAN+rVV10": 1.32, "HSE06-D3(BJ)": 2.41}, "dipole_e_Å": -0.05, "other_bonds_since_the_reactants": "O104–W112 parted"}, {"state": "the surface after the step", "is": "a minimum", "lengths_Å": {"W112–H118": 1.68}, "stiff_vibrations_per_cm": [2077, 3773], "bonded_neighbours_Å": {"W112": "H118 1.68, O98 1.79, Cl115 2.28, Cl116 2.30, Cl113 2.31", "H118": "W112 1.68"}, "bader_charges_e": {"W112": 2.26, "H118": -0.25}, "loewdin_charges_e": {"W112": 1.31, "H118": -0.09, "mean of all atoms": 0.07}, "moments_muB": {"cell": 1.0, "W112": 0.76}, "gap_eV": {"r²SCAN+rVV10": 1.28, "HSE06-D3(BJ)": 2.37}, "band_edges_from_the_vacuum_eV": {"r²SCAN+rVV10": {"highest_filled": -5.81, "lowest_empty": -4.53}, "HSE06-D3(BJ)": {"highest_filled": -6.54, "lowest_empty": -4.17}}, "dipole_e_Å": -0.26, "other_bonds_since_the_reactants": "O104–W112 parted"}, {"state": "the leaving gas", "is": "a molecule of Si₂H₅Cl", "lengths_Å": {"Si117–Cl114": 2.06}, "stiff_vibrations_per_cm": [2210, 2220, 2224, 2226, 2234], "bonded_neighbours_Å": {"Cl114": "Si117 2.06", "Si117": "H120 1.48, H119 1.48, Cl114 2.06, Si121 2.33"}, "loewdin_charges_e": {"Cl114": -0.26, "Si117": 0.64, "mean of all atoms": 0.06}, "homo_lumo_gap_eV": {"r²SCAN+rVV10": 6.08, "HSE06-D3(BJ)": 6.72}}]}, "structures": {"about": "Positions in Å of the reacting groups and the atoms that hold them, with the vacuum along +z. The slab is periodic in its plane, so two bonded atoms may be printed a cell apart. The minima and saddles are r²SCAN+rVV10's.", "the path's start": "O98 1.24 11.21 13.76; W112 1.04 10.96 15.53; Cl113 -0.84 12.25 15.98; Cl114 -0.33 9.11 15.47; Cl115 2.33 12.70 16.37; Cl116 2.83 9.56 15.91; Si117 0.25 9.91 18.71; H118 0.89 10.73 17.60; H119 0.95 10.45 19.91; H120 0.66 8.52 18.46; Si121 -2.05 10.31 18.78; H122 -2.29 11.75 19.00; H123 -2.55 9.55 19.95; H124 -2.72 9.84 17.55", "the saddle": "O98 1.25 11.19 13.80; W112 1.10 11.07 15.60; Cl113 -0.80 12.32 16.04; Cl114 -0.36 9.11 15.07; Cl115 2.36 12.75 16.50; Cl116 2.86 9.62 16.01; Si117 -0.12 8.77 17.46; H118 0.51 10.31 17.13; H119 0.85 8.88 18.59; H120 -0.01 7.34 17.08; Si121 -2.26 9.47 18.11; H122 -2.17 10.80 18.76; H123 -2.73 8.47 19.11; H124 -3.18 9.51 16.95", "the path's end": "O98 1.21 11.16 13.82; W112 1.21 11.20 15.66; Cl113 -0.70 12.42 16.12; Cl114 -0.47 9.06 15.00; Cl115 2.53 12.90 16.39; Cl116 2.95 9.72 16.02; Si117 -1.91 8.76 16.53; H118 0.60 10.31 16.96; H119 -1.11 8.75 17.78; H120 -2.38 7.39 16.25; Si121 -3.62 10.37 16.53; H122 -3.35 11.36 17.60; H123 -4.87 9.63 16.86; H124 -3.74 11.04 15.22"}, "run_times": ["search for the lowest product with the learned potential PET-MAD and D3(BJ), 2 runs (118 to 124 atoms): 373 to 399 s each on 16 vCPUs (AMD EPYC).", "first guesses at the step's saddles with the learned potential PET-MAD and D3(BJ), 2 runs (118 to 124 atoms): 503 to 582 s each on 16 vCPUs (AMD EPYC).", "relaxations with a learned potential, and not DFT, 3 runs (116 to 124 atoms): 24 to 38 s each on one shared H100.", "checks of the proposed structures with the learned potential PET-MAD and D3(BJ), 3 runs (118 to 124 atoms): 37 to 612 s each on 8 vCPUs (AMD EPYC, Intel Xeon).", "r²SCAN+rVV10 relaxation in our DFT code, with the learned potential PET-MAD choosing the steps, 16 runs (112 to 124 atoms): 32 to 416 s each on 16 vCPUs (AMD EPYC, Intel Xeon).", "r²SCAN+rVV10 single point in our DFT code, with a search for lower electronic states, 19 runs (112 to 124 atoms): 43 to 491 s each on 16 vCPUs (AMD EPYC, Intel Xeon).", "r²SCAN+rVV10 relaxation of a molecule in our DFT code, with the learned potential PET-MAD choosing the steps, 3 runs (6 to 8 atoms): 44 to 123 s each on 8 vCPUs (AMD EPYC, Intel Xeon).", "r²SCAN+rVV10 single point of a molecule in our DFT code, with a search for lower electronic states, 3 runs (6 to 8 atoms): 45 to 88 s each on 8 vCPUs (AMD EPYC, Intel Xeon).", "search for the step's paths with the learned potential PET-MAD and D3(BJ) (124 atoms): 6,627 s on 16 vCPUs (AMD EPYC).", "searches for saddles and their ends with a learned potential, and not DFT, 3 runs (124 atoms): 37 to 456 s each on one shared H100.", "turning groups about their bonds, with no energies: 3 s on 4 vCPUs (AMD EPYC).", "r²SCAN+rVV10 search for saddles and their ends in our DFT code, with the learned potential PET-MAD choosing the steps (124 atoms): 12,097 s on 16 vCPUs (Intel Xeon).", "rev-vdW-DF2 single point in our DFT code, with a search for lower electronic states, 2 runs (116 atoms): 107 to 346 s each on 16 vCPUs (Intel Xeon, Intel Xeon 6975P-C).", "RPBE single point in our DFT code, with a search for lower electronic states, 2 runs (116 atoms): 58 to 118 s each on 16 vCPUs (AMD EPYC).", "HSE06-D3(BJ) single point in our DFT code, with a search for lower electronic states, 2 runs (116 atoms): 19 to 31 s each on one H100.", "rev-vdW-DF2 single point of a molecule in our DFT code, with a search for lower electronic states, 2 runs (8 atoms): 33 to 34 s each on 8 vCPUs (AMD EPYC).", "RPBE single point of a molecule in our DFT code, with a search for lower electronic states, 2 runs (8 atoms): 13 to 16 s each on 8 vCPUs (AMD EPYC, AMD EPYC 9755).", "HSE06-D3(BJ) single point of a molecule in our DFT code, with a search for lower electronic states, 2 runs (8 atoms): 25 to 45 s each on 8 vCPUs (AMD EPYC).", "rev-vdW-DF2 single points on 4 structures in our DFT code, with a search for lower electronic states (124 atoms): 274 s on 16 vCPUs (AMD EPYC).", "RPBE single points on 4 structures in our DFT code, with a search for lower electronic states (124 atoms): 653 s on 16 vCPUs (Intel Xeon).", "HSE06-D3(BJ) single points on 4 structures in our DFT code, with a search for lower electronic states (124 atoms): 73 s on one H100.", "r²SCAN+rVV10 force constants by finite differences in our DFT code, 5 runs (116 to 124 atoms): 1,275 to 4,447 s each on 16 vCPUs (AMD EPYC, AMD EPYC 9755, Intel Xeon, Intel Xeon Platinum 8375C).", "r²SCAN+rVV10 force constants by finite differences in our DFT code, 2 runs (8 atoms): 181 to 259 s each on 8 vCPUs (AMD EPYC).", "single points of a molecule or a capped cluster in HSE06-D3(BJ), ωB97M-V, r²SCAN+rVV10, in a triple-zeta basis, in our DFT code, 7 runs (8 to 21 atoms): 4 to 247 s each on 8 vCPUs (AMD EPYC, Intel Xeon)."]}